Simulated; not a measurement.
{"formula": "InAlP2", "space_group": "P-4m2", "property": "phonon spectrum", "method": {"name": "harmonic phonons by finite displacements in r²SCAN", "program": "The DFT code for the forces and phonopy 4.13 for the interpolation, with our own scripts for the force constants and sums", "known_error": "In our tests of r²SCAN on insulators without moments, the highest optical frequency at Γ, without any longitudinal shift, was typically 1.3% from the measured one (91 crystals) and the entropy at 298 K 1.2% (62), with nine in ten within about 6 and 4%, but one soft polar mode was 30% too low."}, "notes": ["The force constants are from frozen waves at 10 distinct wavevectors, on a superlattice that is at least 16 Å across.", "The LO–TO splitting is from Born charges and ε∞ found by perturbation theory with r²SCAN.", "The optical frequencies at Γ are without the shift of the longitudinal modes.", "The sums over the modes are given whether or not the crystal survives to each temperature, and leave out anharmonicity and thermal expansion.", "An instability between the calculated wavevectors could be missed, as could a weak one to a uniform strain.", "The Debye temperature is that of a Debye spectrum with the same mean frequency, and can lie far from the usual one, which rests on the sound waves.", "The dispersion's lines are in the reciprocal axes of the conventional cell, and run from Γ up to the wave that doubles the primitive cell. A point with * is interpolated, which is least sure for the lowest branches, and can make a real mode imaginary. At ζ = 0 the longitudinal modes have their shift for that direction.", "The remaining notes are on the crystal's structure and ground state.", "The gap in r²SCAN is typically 20 to 30% too narrow, by our tests."], "caution": "The crystal's structure or ground state is in some doubt; see the notes after the results.", "values": {"has_imaginary_modes": false, "highest_frequency_cm-1": 450, "optical_frequencies_at_gamma_cm-1": [108, 108, 255, 317, 317, 340, 406, 413, 413], "highest_longitudinal_frequency_at_gamma_cm-1": 450, "frequencies_at_zone_boundary_cm-1": {"R": [59, 66, 83, 106, 231, 274, 313, 342, 349, 392, 394, 413], "Z": [66, 66, 114, 114, 126, 210, 315, 315, 355, 408, 408, 446], "X": [69, 103, 120, 121, 216, 247, 313, 328, 356, 383, 408, 414], "M": [72, 92, 92, 160, 283, 283, 331, 340, 345, 380, 392, 392], "A": [88, 119, 119, 182, 271, 271, 308, 321, 363, 382, 382, 397]}, "dispersion_cm-1": {"(ζ, 0, 0)": {"ζ = 0": [0, 0, 0, 108, 109, 255, 317, 330, 340, 406, 413, 450], "ζ = 1/8*": [26, 39, 60, 110, 129, 252, 316, 324, 347, 401, 412, 446], "ζ = 1/4*": [49, 74, 97, 114, 173, 247, 315, 319, 353, 393, 411, 435], "ζ = 3/8*": [64, 96, 114, 119, 206, 246, 314, 323, 356, 387, 409, 420], "ζ = 1/2": [69, 103, 120, 121, 216, 247, 313, 328, 356, 383, 408, 414]}, "(ζ, ζ, 0)": {"ζ = 0": [0, 0, 0, 108, 109, 255, 317, 330, 340, 406, 413, 450], "ζ = 1/8*": [47, 49, 75, 132, 133, 249, 319, 320, 349, 396, 409, 447], "ζ = 1/4": [75, 80, 102, 171, 197, 247, 313, 327, 352, 378, 399, 437], "ζ = 3/8*": [78, 91, 99, 168, 257, 271, 325, 330, 347, 375, 393, 415], "ζ = 1/2": [72, 92, 92, 160, 283, 283, 331, 340, 345, 380, 392, 392]}, "(0, 0, ζ)": {"ζ = 0": [0, 0, 0, 108, 108, 265, 317, 317, 340, 413, 413, 445], "ζ = 1/8*": [23, 23, 42, 109, 109, 258, 316, 316, 343, 412, 412, 445], "ζ = 1/4*": [45, 45, 80, 112, 112, 240, 316, 316, 349, 411, 411, 446], "ζ = 3/8*": [60, 60, 112, 114, 114, 220, 315, 315, 353, 409, 409, 446], "ζ = 1/2": [66, 66, 114, 114, 126, 210, 315, 315, 355, 408, 408, 446]}}, "density_of_states": {"bin_width_cm-1": 25, "percent_of_modes": [0, 1, 7, 11, 8, 3, 4, 2, 4, 5, 5, 0, 11, 9, 6, 11, 10, 4]}, "mean_frequency_cm-1": 255, "mean_frequency_by_element_cm-1": {"In": 125, "Al": 299, "P": 298}, "debye_temperature_of_the_mean_frequency_K": 489, "widest_gap_cm-1": 25, "branch_groups": [{"branches": 6, "range_cm-1": [0, 283], "kinetic_energy_percent": {"In": 45, "P": 31, "Al": 23}}, {"branches": 3, "range_cm-1": [308, 363], "kinetic_energy_percent": {"P": 90}}, {"branches": 3, "range_cm-1": [374, 450], "kinetic_energy_percent": {"Al": 53, "P": 47}}], "zero_point_energy_meV_per_atom": 47.4, "vibrational_free_energy_meV_per_atom": {"50 K": 47, "100 K": 44, "200 K": 31, "298 K": 9, "600 K": -100, "1000 K": -302}, "vibrational_entropy_J_per_K_mol_atoms": {"50 K": 2.5, "100 K": 7.7, "200 K": 17.9, "298 K": 25.9, "600 K": 42.0, "1000 K": 54.4}, "isochoric_heat_capacity_J_per_K_mol_atoms": {"50 K": 4.9, "100 K": 10.7, "200 K": 18.4, "298 K": 21.5, "600 K": 24.0, "1000 K": 24.6}, "isochoric_specific_heat_at_298_K_J_per_g_K": 0.423, "mean_on_site_force_constant_N_per_m": {"In": 154, "Al": 165, "P": 180}, "rms_displacement_along_one_axis_at_298_K_Å": {"In": 0.094, "Al": 0.089, "P": 0.086}, "rms_displacement_along_one_axis_at_0_K_Å": {"In": 0.04, "Al": 0.052, "P": 0.048}, "rms_displacement_by_axis_at_298_K_Å": {"In": {"c": 0.093, "perpendicular to c": 0.094}, "Al": {"c": 0.089, "perpendicular to c": 0.089}, "P": {"c": 0.087, "perpendicular to c": 0.086}}}, "structure": {"cell": {"a": 4.017, "c": 5.693}, "sites": [["In", "1a", 0, 0, 0], ["Al", "1c", 0.5, 0.5, 0.5], ["P", "2g", 0, 0.5, 0.2725]], "relaxed_in": "r²SCAN", "starting_structure": "a calculated one, made by putting other elements into a structure from the Materials Project or the Crystallography Open Database and relaxing it with the learned potential PET-OMat"}, "ground_state": {"method": "r²SCAN", "program": "dft", "energy_above_hull_meV_per_atom": 14, "magnetic_order": "none"}, "notes_on_the_results": {"notes": ["The zone's boundary is listed only where a wave doubles the cell. The softest mode there has 84% of its kinetic energy on In and 16% on P, and moves the atoms mostly perpendicular to c. In moves furthest.", "The remaining notes are on the crystal's structure and ground state.", "Another structure of this formula, one from Alexandria in space group I-42d, lies 14 meV per atom below the crystal."]}, "run_times": {"this_property": ["r²SCAN single point, 23 runs: from 5 s (4 atoms, 256 k-points) to 21 s (8 atoms, 128 k-points) on 4 vCPUs, summing to 4.5 min.", "r²SCAN single point, 21 runs (16 atoms, 64 k-points): 7 to 14 s each on 16 vCPUs (AMD EPYC), summing to 3.7 min.", "r²SCAN DFPT permittivity and Born charges with their ground state (4 atoms, 150 k-points, 700-point k-mesh for the density and further k-points of its own for the field's response): 20 s on 4 vCPUs (AMD EPYC).", "phonopy, phonon spectrum and thermal properties from given force constants (4 atoms): 1 s on 4 vCPUs (Intel Xeon).", "phonopy, phonon density of states from given force constants (4 atoms): 2 s on 4 vCPUs (AMD EPYC).", "phonopy, phonon dispersion from given force constants (4 atoms): 1 s on 4 vCPUs (AMD EPYC).", "Together these used 79 vCPU-minutes."]}}